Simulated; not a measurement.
{"material": "amorphous Al₅₆Hf₃₄Ti₁₀ oxide", "family": "amorphous high-κ oxides", "design": {"base": "Al", "second": "Ti", "second_percent": 10, "third": "Hf", "third_percent": 34, "fourth": null, "fourth_percent": 0, "nitrogen": 0}, "nominal_atomic_percent": {"Al": 20.59, "Hf": 12.5, "O": 63.24, "Ti": 3.68}, "method": "One cell of this glass, which learned potentials quenched from the melt and DFT then relaxed. One cell's values scatter about the glass's. Springs kept the hot anions from pairing. So fast a quench leaves more disorder than a real glass has, and the composition may really crystallise or unmix. VASP then calculated the cells in r²SCAN+rVV10 at one k-point, without spin. A learned potential proposes how the ions follow a strain or a field, and directions in which it slides are pinned. That can leave one cell's modulus a fifth too high. The moduli are Voigt's averages, an upper bound. Neighbours are counted within 1.32 times the cation's usual distance to its three nearest anions, and their means are over the cations. The mean bond length averages each kind of bond's median. The formation energy is from the elements' crystals and molecules, with no correction. The electrons' responses are plain r²SCAN's. The spectrum is of independent electrons on a finer mesh, with the empty bands raised by HSE06's shift. Tauc's line is fitted where α is 30,000 to 100,000 per cm, and no gap is given where it ends well below the cells' lowest transitions. The index is at 633 nm, from ε∞ in a finite field, with that spectrum's dispersion.", "check_against_measurements": {"summary": "Against measurements on dense films and bulk glasses of oxides and oxynitrides, this method's mean error, and its root-mean-square error in a change, were: density 1% low and 5% (45 cases); Young's modulus 18% low and 21% (29 cases); index 1% high and 3% (34 cases); dielectric constant κ 3% low and 37% (76 cases); Tauc gap 13% low and 23% (31 cases, and 1 with no value). Over amorphous materials of all sorts, they were 1% high and 2% for 50 bond lengths, and 1% high and 13% for 53 coordination numbers. No formation energy or thermal conductivity was compared.", "properties": {"density": {"bar": "met", "least_change_taken_as_resolved": "12%"}, "Young's modulus": {"bar": "missed, with an error in a change of 21% (23% among films), against a bar of 11% and 64% for predicting no change", "least_change_taken_as_resolved": "26%"}, "refractive index": {"bar": "missed, with an error in a change of 4.1% among films, against a bar of 3.5% and 19% for predicting no change", "least_change_taken_as_resolved": "7%"}, "dielectric constant κ": {"bar": "missed, with an error in a change of 37% (45% among films), against a bar of 15% and 90% for predicting no change", "least_change_taken_as_resolved": "57%"}, "Tauc gap": {"bar": "missed, with an error in a change of 23%, against a bar of 9% and 39% for predicting no change", "least_change_taken_as_resolved": "26%"}, "mean bond length": {"bar": "missed, with an error in a change of 2.7% among films, against a bar of 2% and 22% for predicting no change", "least_change_taken_as_resolved": "4%"}, "mean coordination number": {"bar": "missed, with an error in a change of 13% (15% among films), against a bar of 10% and 69% for predicting no change", "least_change_taken_as_resolved": "17%"}}}, "atoms_in_the_cell": {"Al": 20, "Hf": 13, "O": 62, "Ti": 3}, "density_g_per_cm3": 6.05, "youngs_modulus_gpa": 175.31, "mean_coordination": 5.444, "mean_bond_length_angstrom": 1.961, "formation_energy_ev_per_atom": -3.433, "static_dielectric_constant": 14.64, "refractive_index": 1.931, "tauc_gap_ev": 4.462, "bulk_modulus_gpa": 137.189, "shear_modulus_gpa": 68.107, "electronic_dielectric_constant": 3.633, "hse06_gap_between_levels_at_gamma_ev": 4.566, "failures": [], "structure_from_the_learned_potential": {"cubic_cell_side_angstrom": 10.326, "positions_angstrom": {"Al": [[10.274, 1.355, 1.595], [5.846, 3.136, 7.204], [1.121, 4.559, 5.603], [6.513, 5.771, 6.989], [1.067, 4.104, 8.98], [6.272, 9.57, 3.415], [8.89, 6.361, 4.622], [6.963, 9.665, 0.64], [3.417, 2.162, 8.387], [7.65, 1.399, 6.573], [5.1, 7.798, 9.097], [0.573, 8.829, 5.029], [5.568, 0.199, 8.247], [7.523, 3.598, 4.547], [4.854, 6.806, 4.397], [7.288, 2.201, 1.784], [2.087, 0.606, 0.429], [6.927, 6.844, 2.32], [5.038, 4.104, 2.707], [8.986, 0.719, 4.004]], "Hf": [[9.849, 8.25, 1.814], [2.604, 9.476, 7.499], [4.14, 1.374, 5.357], [9.408, 4.536, 1.744], [0.533, 1.472, 6.559], [1.964, 6.087, 2.715], [9.644, 6.563, 7.508], [6.75, 4.965, 9.913], [2.212, 2.938, 3.372], [7.38, 8.554, 6.154], [9.51, 9.656, 9.119], [8.895, 2.353, 9.177], [2.931, 9.407, 3.412]], "O": [[7.984, 5.554, 8.377], [5.771, 9.398, 9.631], [10.026, 5.507, 5.786], [5.999, 8.126, 4.652], [8.713, 8.28, 7.912], [4.603, 6.037, 5.967], [3.38, 8.314, 8.967], [7.506, 2.768, 7.836], [5.706, 5.781, 3.179], [5.324, 6.435, 10.241], [6.022, 1.827, 5.892], [8.498, 2.128, 5.104], [6.29, 8.467, 1.968], [0.603, 8.417, 10.238], [3.299, 5.895, 8.779], [2.592, 9.701, 1.541], [10.178, 3.608, 0.051], [9.75, 10.254, 2.525], [8.561, 4.814, 3.723], [2.561, 6.404, 0.728], [2.542, 1.358, 6.87], [2.737, 3.52, 9.476], [1.848, 4.668, 7.182], [6.744, 0.555, 1.976], [7.705, 6.533, 5.944], [6.042, 7.484, 7.61], [1.644, 1.86, 1.713], [2.479, 1.002, 4.092], [7.655, 3.236, 0.36], [5.239, 4.066, 0.809], [1.006, 8.152, 3.395], [9.517, 7.927, 5.53], [0.992, 2.899, 5.084], [0.097, 6.327, 1.721], [2.301, 5.177, 4.501], [3.521, 7.41, 3.419], [5.515, 4.707, 8.164], [9.017, 2.313, 2.381], [4.728, 10.271, 3.929], [8.039, 0.644, 9.935], [0.188, 2.945, 7.967], [2.255, 9.032, 5.514], [0.267, 0.799, 10.282], [7.753, 5.787, 1.138], [4.029, 3.237, 6.814], [1.225, 7.633, 7.644], [4.166, 2.986, 3.94], [8.45, 7.395, 3.159], [6.638, 4.267, 5.919], [6.97, 10.195, 7.238], [9.112, 0.935, 7.573], [10.282, 0.169, 5.081], [8.454, 8.687, 0.446], [4.438, 10.111, 6.929], [0.449, 5.783, 9.083], [2.956, 0.695, 9.284], [3.305, 4.533, 2.133], [7.646, 9.994, 4.512], [6.576, 3.182, 3.051], [0.796, 4.258, 2.696], [5.192, 1.899, 8.534], [0.781, 10.132, 7.839]], "Ti": [[1.783, 7.196, 9.359], [3.747, 5.057, 0.16], [3.652, 5.046, 7.164]]}}, "structure_relaxed_by_dft": {"cubic_cell_side_angstrom": 10.312, "positions_angstrom": {"Al": [[10.26, 1.363, 1.587], [5.839, 3.128, 7.192], [1.132, 4.554, 5.588], [6.485, 5.763, 6.973], [1.062, 4.094, 8.967], [6.27, 9.55, 3.417], [8.878, 6.362, 4.614], [6.941, 9.656, 0.645], [3.408, 2.157, 8.375], [7.645, 1.392, 6.557], [5.083, 7.781, 9.097], [0.566, 8.821, 5.025], [5.564, 0.197, 8.243], [7.506, 3.594, 4.544], [4.847, 6.794, 4.391], [7.273, 2.196, 1.773], [2.072, 0.603, 0.42], [6.923, 6.835, 2.322], [5.035, 4.096, 2.709], [8.975, 0.727, 3.994]], "Hf": [[9.845, 8.248, 1.796], [2.599, 9.457, 7.49], [4.14, 1.36, 5.35], [9.4, 4.546, 1.757], [0.53, 1.469, 6.55], [1.965, 6.087, 2.715], [9.63, 6.544, 7.487], [6.754, 4.967, 9.896], [2.219, 2.939, 3.36], [7.372, 8.541, 6.159], [9.477, 9.647, 9.095], [8.88, 2.357, 9.167], [2.916, 9.4, 3.411]], "O": [[7.99, 5.526, 8.365], [5.751, 9.383, 9.625], [10.029, 5.509, 5.756], [6.005, 8.102, 4.643], [8.702, 8.249, 7.909], [4.618, 6.033, 5.969], [3.369, 8.302, 8.971], [7.492, 2.757, 7.818], [5.701, 5.771, 3.174], [5.314, 6.42, 10.241], [6.022, 1.817, 5.878], [8.496, 2.135, 5.093], [6.281, 8.452, 1.967], [0.589, 8.413, 10.214], [3.31, 5.891, 8.761], [2.548, 9.682, 1.538], [10.16, 3.61, 0.053], [9.742, 10.248, 2.518], [8.534, 4.817, 3.719], [2.556, 6.387, 0.728], [2.538, 1.349, 6.864], [2.734, 3.517, 9.452], [1.837, 4.665, 7.177], [6.73, 0.552, 1.987], [7.707, 6.518, 5.954], [6.039, 7.465, 7.621], [1.644, 1.873, 1.69], [2.477, 1.002, 4.081], [7.629, 3.232, 0.35], [5.229, 4.056, 0.807], [0.994, 8.138, 3.392], [9.498, 7.925, 5.536], [1.007, 2.894, 5.08], [0.11, 6.321, 1.711], [2.33, 5.158, 4.498], [3.514, 7.401, 3.416], [5.505, 4.694, 8.159], [9.003, 2.315, 2.369], [4.723, 10.241, 3.928], [8.002, 0.649, 9.924], [0.183, 2.94, 7.953], [2.249, 9.017, 5.501], [0.251, 0.808, 10.254], [7.751, 5.792, 1.134], [4.022, 3.23, 6.798], [1.232, 7.62, 7.636], [4.172, 2.975, 3.933], [8.447, 7.39, 3.152], [6.619, 4.26, 5.909], [6.97, 10.182, 7.243], [9.102, 0.93, 7.565], [10.273, 0.173, 5.066], [8.433, 8.682, 0.448], [4.44, 10.09, 6.917], [0.459, 5.773, 9.074], [2.947, 0.687, 9.265], [3.308, 4.526, 2.133], [7.637, 9.992, 4.517], [6.574, 3.179, 3.043], [0.793, 4.261, 2.714], [5.179, 1.894, 8.519], [0.774, 10.112, 7.819]], "Ti": [[1.774, 7.185, 9.355], [3.751, 5.048, 0.157], [3.64, 5.036, 7.151]]}}, "run_times": ["melt and quench on the learned potential PET-MAD-S 1.6 (with VASP's single points, to correct its pressure), 6 runs (98 to 103 atoms): 6,436 to 7,456 s each on 4 vCPUs (AMD EPYC).", "r²SCAN+rVV10 relaxation in VASP, 6 runs (98 to 103 atoms): 226 to 747 s each on 16 vCPUs (AMD EPYC, Intel Xeon).", "r²SCAN response to a field in VASP, 4 runs (98 atoms): 541 to 2,013 s each on 16 vCPUs (AMD EPYC, Intel Xeon).", "r²SCAN+rVV10 force constants in VASP, 4 runs (98 atoms): 484 to 918 s each on 16 vCPUs (AMD EPYC).", "r²SCAN+rVV10 elastic constants in VASP, 6 runs (98 to 103 atoms): 576 to 1,250 s each on 16 vCPUs (AMD EPYC, Intel Xeon).", "HSE06 levels in VASP, 4 runs (98 atoms): 160 to 258 s each on 16 vCPUs (AMD EPYC, Intel Xeon).", "r²SCAN optical spectrum in VASP, 4 runs (98 atoms): 367 to 786 s each on 16 vCPUs (AMD EPYC, Intel Xeon)."]}